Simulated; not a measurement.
{"formula": "LaAu3Sn", "space_group": "Cmcm", "property": "electric field gradients and quadrupole couplings", "method": {"name": "r²SCAN", "program": "dft", "known_error": "These runs use's own PAW data, which differ from the ground state's."}, "notes": ["The gradients are for atoms at rest. Vzz is the tensor's principal value of largest size. A coupling is the size of eQVzz/h, for the isotope's tabulated quadrupole moment Q (Stone, IAEA, INDC(NDS)-0833, 2021). A site's number counts its element's sites in the structure's order.", "Spin–orbit coupling is left out, which can move the gradients at and beside Au and Sn. In our tests it moved some heavy elements' by next to nothing, and Bi's in Bi₂Se₃ by over half."], "caution": "Some of these results are doubtful; see the notes after them.", "structure": {"cell": {"a": 3.837, "b": 27.299, "c": 4.475}, "sites": [["La", "4c", 0, 0.0792, 0.25], ["Au", "4c", 0, 0.3718, 0.25], ["Au", "4c", 0, 0.4715, 0.25], ["Au", "4c", 0, 0.6927, 0.25], ["Sn", "4c", 0, 0.7941, 0.25]], "relaxed_in": "r²SCAN", "starting_structure": "a calculated one from the Alexandria database"}, "values": {"sites": {"La": {"Vzz_1e21_V_per_m2": -4.44, "asymmetry": 0.58, "isotope": "139La", "quadrupole_coupling_size_MHz": 22.1, "highest_NQR_line_MHz": 4.57}, "Au1": {"Vzz_1e21_V_per_m2": 23.6, "asymmetry": 0.95, "Vzz_axis": "along a", "isotope": "197Au", "quadrupole_coupling_size_MHz": 313, "highest_NQR_line_MHz": 178}, "Au2": {"Vzz_1e21_V_per_m2": 40.8, "asymmetry": 0.64, "Vzz_axis": "along a", "isotope": "197Au", "quadrupole_coupling_size_MHz": 540, "highest_NQR_line_MHz": 288}, "Au3": {"Vzz_1e21_V_per_m2": 19.7, "asymmetry": 0.23, "Vzz_axis": "along a", "isotope": "197Au", "quadrupole_coupling_size_MHz": 261, "highest_NQR_line_MHz": 131}, "Sn": {"Vzz_1e21_V_per_m2": -13.2, "asymmetry": 0.42}}}, "ground_state": {"method": "r²SCAN", "program": "dft", "energy_above_hull_meV_per_atom": 71, "magnetic_order": "none"}, "notes_on_the_results": {"notes": ["By Löwdin's projections in the DFT code, Au1's d orbitals hold 9.62 electrons, and dxy + dx²−y² − (dxz + dyz)/2 − dz² is 0.00, with z along the axis of Vzz; Au2's d orbitals hold 9.65 electrons, and dxy + dx²−y² − (dxz + dyz)/2 − dz² is −0.02, with z along the axis of Vzz; Au3's d orbitals hold 9.66 electrons, and dxy + dx²−y² − (dxz + dyz)/2 − dz² is −0.02, with z along the axis of Vzz. These counts move charge from anions to cations, so they compare only between sites with like neighbours, and to about 0.03 electron. A positive imbalance makes Vzz more positive, but uneven p orbitals, which aren't counted, often outweigh it.", "The gradient at Au1, Au2 and Au3 is less sure than the known error says. Those of linear gold(I) were 11 to 38% too small, and those of square-planar gold(III) up to 1.9 mm/s off, most of all where the measured one is near zero.", "At La and Sn, a coarser mesh of k-points may change the gradient by up to a quarter, or by 0.04 × 10²¹ V/m² where it is small.", "Where the asymmetry is near 1, Vzz's sign and axis say little."]}, "run_times": {"this_property": ["r²SCAN single point with electric field gradients (10 atoms, 2,250 k-points): 46 s on 16 vCPUs (Intel Xeon).", "r²SCAN single point with electric field gradients on a coarser k-mesh as a check (10 atoms, 880 k-points): 2.4 min on 4 vCPUs (Intel Xeon).", "r²SCAN single point (10 atoms, 495 k-points): 22 s on 16 vCPUs (Intel Xeon).", "Together these used 28 vCPU-minutes."]}}